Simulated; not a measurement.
{"formula": "C11H16O2", "space_group": "P2_1", "property": "band gap", "method": {"name": "HSE06, without phonons or spin–orbit coupling, but for the values that name the coupling", "program": "dft", "known_error": "In our tests on crystals of molecules or rare-gas atoms, HSE06's gap was 2 to 4.6 eV narrower than our G₀W₀'s and 3.8 narrower than one measured band gap, though 0.3 above one edge of absorption."}, "notes": ["HSE06's band edges were sought on its k-mesh, at points where the ground state's bands lie at or near their edges, and where its own levels pointed to a narrower gap. So a place that symmetry doesn't fix is usually taken from those bands, and is only rough.", "Coordinates of k are in the reciprocal axes of the conventional cell."], "values": {"band_gap_eV": 5.36, "gap_type": "indirect, but nearly direct", "valence_top_at": "near k = (0.33, 0, 0.33)", "conduction_bottom_at": "near k = (0.22, 0, 0.11)", "least_direct_gap_eV": 5.37, "least_direct_gap_at": "near k = (0.28, 0, 0.22)", "band_gap_with_spin_orbit_eV": 5.36}, "structure": {"cell": {"a": 6.082, "b": 6.874, "c": 11.424, "beta": 101.07}, "sites": [["C", "2a", 0.0001, 0, 0.3219], ["C", "2a", 0.0627, 0.7921, 0.293], ["C", "2a", 0.0909, 0.6154, 0.7907], ["C", "2a", 0.1144, 0.122, 0.8976], ["C", "2a", 0.1284, 0.1835, 0.7829], ["C", "2a", 0.1983, 0.1033, 0.4022], ["C", "2a", 0.2918, 0.0227, 0.9677], ["C", "2a", 0.3227, 0.1432, 0.7391], ["C", "2a", 0.404, 0.1257, 0.3473], ["C", "2a", 0.4849, 0.9842, 0.9238], ["C", "2a", 0.4993, 0.0445, 0.8092], ["H", "2a", 0.0365, 0.6523, 0.0678], ["H", "2a", 0.0227, 0.1118, 0.1459], ["H", "2a", 0.0191, 0.2709, 0.4846], ["H", "2a", 0.1331, 0.4894, 0.6259], ["H", "2a", 0.1405, 0.5533, 0.3945], ["H", "2a", 0.1152, 0.7669, 0.7683], ["H", "2a", 0.2522, 0.5582, 0.8359], ["H", "2a", 0.2004, 0.7999, 0.2435], ["H", "2a", 0.2447, 0.0184, 0.4846], ["H", "2a", 0.28, -0.0252, 0.0568], ["H", "2a", 0.335, 0.1893, 0.6497], ["H", "2a", 0.365, 0.1939, 0.2595], ["H", "2a", 0.3517, 0.5122, 0.2261], ["H", "2a", 0.3777, 0.4055, 0.0223], ["H", "2a", 0.4788, -0.0162, 0.3377], ["H", "2a", 0.5288, 0.2143, 0.4051], ["O", "2a", 0.1405, 0.6948, 0.4047], ["O", "2a", 0.1292, 0.293, 0.4336]], "relaxed_in": "r²SCAN+rVV10", "starting_structure": "a measured one from the Crystallography Open Database"}, "ground_state": {"method": "r²SCAN+rVV10", "program": "dft", "energy_above_hull_meV_per_atom": 122, "band_gap_eV": 4.53, "magnetic_order": "none"}, "notes_on_the_results": {"notes": ["At their nearest, the two edges' k-points lie 0.19 Å⁻¹ apart.", "Spin–orbit coupling doesn't change the gap in r²SCAN on this structure, and so is taken not to change HSE06's.", "The remaining notes are on the crystal's structure and ground state.", "Its volume ends 10% smaller than in the measured structure from which it began. The calculation leaves out thermal and zero-point expansion."]}, "run_times": {"this_property": ["HSE06 single point with band energies (58 atoms, 12 k-points, bands at 9 k-points): 36 s on 16 vCPUs (AMD EPYC).", "r²SCAN single point, 2 runs (58 atoms): 8 s (24 k-points) and 24 s (90 k-points) on 16 vCPUs (AMD EPYC).", "r²SCAN single point with band energies, 3 runs (58 atoms, 24 k-points): from 11 s (bands at 11 k-points) to 25 s (bands at 76 k-points) on 16 vCPUs (AMD EPYC), summing to 51 s.", "r²SCAN+SOC single point with band energies (58 atoms, 24 k-points, with a search for the band edges over many further k-points): 2.0 min on 16 vCPUs (AMD EPYC).", "Together these used 63 vCPU-minutes.", "Of these, the runs added for a study of the band edges with spin–orbit coupling (methods run: r²SCAN, r²SCAN+SOC) used 54 vCPU-minutes.", "A calculation may also rest on runs that weren't added for it."]}}